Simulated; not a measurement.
{"formula": "CaZnPF", "space_group": "P4/nmm", "property": "lattice thermal conductivity", "of": {"temperature_K": 600}, "method": {"name": "the phonons' Boltzmann equation with three-phonon, four-phonon and isotope scattering, and wave-like tunnelling between branches, on forces from r²SCAN", "program": "The DFT code, phono3py 4.13 and FourPhonon 1.3, with our own scripts for the force constants", "known_error": "In our test of r²SCAN near 300 K on 7 crystals with such strongly damped phonons, it was typically a factor of 1.4 from the measured value, and mostly too low."}, "notes": ["The crystal is taken as perfectly ordered, and any mixing of its elements on one kind of site, as in a solid solution, would usually lower the conductivity, and greatly if their masses differ widely.", "The conductivity is a mean over directions, for the perfect lattice as it is at 0 K, whether or not that survives to this temperature.", "The force constants were fitted to the forces in 90 randomly displaced supercells, with Born charges found by perturbation theory with r²SCAN.", "The strongest bonds set the cubic forces' share, which says little of a loosely held atom.", "The carriers' medians are weighted by the heat that each mode carries, and that of the free path needn't be the product of the other two. These medians follow whichever modes still carry the heat, so more scattering can raise them.", "Branches are counted from the lowest at each wavevector.", "The phonons' mesh has 1,183 wavevectors, and a listed mode's share of the heat is that of all its equivalent wavevectors together. The modes nearest Γ also stand for the longer waves that the mesh misses, so their shares, and those of the lowest frequencies, depend on the mesh. The four-phonon rates are sampled at random, so the lifetime and share of a mode that is scattered mostly that way can be far off.", "Tunnelling between branches is in the conductivity, and is left out of the shares of the heat and of the medians.", "Wavevectors q are in the reciprocal axes of the conventional cell.", "The remaining notes are on the crystal's structure and ground state.", "The gap in r²SCAN is typically 20 to 30% too narrow, by our tests."], "caution": "Some of these results are doubtful; see the notes after them.", "structure": {"origin_choice": 2, "cell": {"a": 3.893, "c": 8.638}, "sites": [["Ca", "2c", 0.25, 0.25, 0.3505], ["Zn", "2a", 0.75, 0.25, 0], ["P", "2c", 0.25, 0.25, 0.8267], ["F", "2b", 0.75, 0.25, 0.5]], "relaxed_in": "r²SCAN", "starting_structure": "a calculated one from the Alexandria database"}, "values": {"conductivity_W_per_m_K": 2.4, "conductivity_by_axis_W_per_m_K": {"a": 2.9, "b": 2.9, "c": 1.6}, "isotopically_pure_conductivity_W_per_m_K": 2.4, "conductivity_in_100_nm_grains_W_per_m_K": 2.0, "conductivity_by_axis_within_one_100_nm_grain_W_per_m_K": {"a": 2.5, "b": 2.5, "c": 1.1}, "frequency_below_which_heat_is_carried_in_100_nm_grains_cm-1": {"50%": 80, "90%": 234}, "percent_of_heat_by_the_lowest_three_branches_in_100_nm_grains": 59, "lattice_thermal_diffusivity_mm2_per_s": 0.98, "isochoric_heat_capacity_MJ_per_m3_K": 2.47, "heat_carriers": {"median_free_path_nm": 8.5, "median_speed_km_per_s": 2.6, "median_lifetime_ps": 3.4, "percent_of_heat_capacity_that_carries_half_the_heat": 1.5}, "frequency_below_which_heat_is_carried_cm-1": {"50%": 67, "90%": 216}, "percent_of_heat_by_frequency_cm-1": {"0 to 50": 34, "50 to 100": 33, "100 to 150": 16, "150 to 200": 6, "200 to 250": 4, "250 to 300": 4, "over 300": 3}, "percent_of_heat_by_branch": {"1": 18, "2": 20, "3": 27, "4": 5, "5": 5, "6": 3, "7 to 24": 21}, "modes_that_carry_the_most_heat": [{"branch": 3, "at": "q = (1/13, 0, 0)", "equivalent_wavevectors": 4, "frequency_cm-1": 42, "speed_km_per_s": 6.1, "lifetime_ps": 14, "percent_of_heat": 5.3}, {"branch": 3, "at": "q = (0, 0, 1/7)", "equivalent_wavevectors": 2, "frequency_cm-1": 28, "speed_km_per_s": 5.0, "lifetime_ps": 53, "percent_of_heat": 5.2}, {"branch": 3, "at": "q = (1/13, 0, 1/7)", "equivalent_wavevectors": 8, "frequency_cm-1": 48, "speed_km_per_s": 5.4, "lifetime_ps": 7.9, "percent_of_heat": 3.7}, {"branch": 2, "at": "q = (1/13, 0, 1/7)", "equivalent_wavevectors": 8, "frequency_cm-1": 27, "speed_km_per_s": 3.1, "lifetime_ps": 21, "percent_of_heat": 3.2}, {"branch": 3, "at": "q = (1/13, 1/13, 0)", "equivalent_wavevectors": 4, "frequency_cm-1": 51, "speed_km_per_s": 5.1, "lifetime_ps": 8.3, "percent_of_heat": 1.8}, {"branch": 1, "at": "q = (1/13, 0, 0)", "equivalent_wavevectors": 4, "frequency_cm-1": 17, "speed_km_per_s": 2.6, "lifetime_ps": 26, "percent_of_heat": 1.7}, {"branch": 3, "at": "q = (1/13, 1/13, 1/7)", "equivalent_wavevectors": 8, "frequency_cm-1": 56, "speed_km_per_s": 4.7, "lifetime_ps": 5.1, "percent_of_heat": 1.6}, {"branch": 2, "at": "q = (2/13, 1/13, 1/7)", "equivalent_wavevectors": 16, "frequency_cm-1": 51, "speed_km_per_s": 3.4, "lifetime_ps": 5.1, "percent_of_heat": 1.4}], "heat_capacity_weighted_anharmonic_linewidth_percent_of_frequency": 5.1, "cubic_forces_at_classical_thermal_displacements_percent_of_harmonic": 30, "four_phonon_percent_of_heat_carrying_phonons_scattering": 16, "tunnelling_percent_of_conductivity": 13}, "ground_state": {"method": "r²SCAN", "program": "dft", "energy_above_hull_meV_per_atom": 38, "magnetic_order": "none"}, "notes_on_the_results": {"notes": ["The conductivity would be 20% higher without four-phonon scattering, and 2% lower in the relaxation-time approximation.", "Our own correction for the longest sound waves, which phono3py's mesh samples poorly, gives 10% of the conductivity.", "The grains' walls are taken to scatter every phonon. The conductivity in grains includes 0.32 W/(m K) of tunnelling, which was calculated again with the walls' scattering added to the modes' widths. The values by axis within one grain include tunnelling.", "Tunnelling isn't calculated again for the mean values without four-phonon scattering and with one isotope of each element, but is held at 0.32 W/(m K).", "By the fitted force constants, the lowest optical mode at Γ is 80 cm⁻¹, moving the atoms mostly perpendicular to c, with 42% of its kinetic energy on Ca, 36% on Zn and 18% on F; and the lowest mode of the waves that double the cell, at Z, is 47 cm⁻¹, moving the atoms mostly perpendicular to c, with 76% of its kinetic energy on Zn and 23% on P. A mode can be low because its atoms are heavy, so these shares needn't show which atom is held most loosely.", "At 600 K its phonons are strongly damped. Heat then also shifts their frequencies, which is left out, and can change the value by a third or more.", "A separate calculation of its harmonic spectrum, by frozen waves, found no imaginary mode at its own wavevectors."]}, "run_times": {"this_property": ["Drawing of randomly displaced supercells: 1 s on 4 vCPUs (AMD EPYC).", "r²SCAN single point, 80 runs: from 6 s (24 atoms, 12 k-points) to 31 s (40 atoms, 10 k-points) on 4 vCPUs, summing to 24 min.", "r²SCAN single point, 14 runs: from 8 s (32 atoms, 18 k-points) to 23 s (40 atoms, 20 k-points) on 16 vCPUs, summing to 3.0 min.", "r²SCAN DFPT permittivity and Born charges with their ground state (8 atoms, 100 k-points, 500-point k-mesh for the density and further k-points of its own for the field's response): 77 s on 4 vCPUs (Intel Xeon).", "phono3py and FourPhonon, phonon Boltzmann transport with three-phonon scattering and randomly sampled four-phonon processes, after a fit of force constants to given forces (8 atoms, 1,183 three-phonon q-points): 2.3 min on 16 vCPUs (Intel Xeon).", "Together these used 3.1 vCPU-hours."]}}